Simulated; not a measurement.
{"formula": "CaAu5", "space_group": "F-43m", "property": "vacancy", "of": {"defect": "Au vacancy", "site": ["Au", "4c", 0.25, 0.25, 0.25], "charge": 0}, "method": {"name": "r²SCAN supercell, relaxed in a fixed cell", "program": "our DFT code", "known_error": "In 25 pure metals the vacancy's energy was 0.3 eV from the measured one on average and up to 1.1 eV off; no alloy or metallic compound was checked, and of magnetic compounds only two oxides, whose O vacancies were 0.3 and 0.9 eV too high."}, "notes": ["It is in a supercell of 48 atoms that repeats every 11.0 Å.", "Its cell was run without spin, so no moment was looked for.", "In the compound the chemical potential of Au is at most its element's, and wherever it is lower, the vacancy costs less by as much.", "An element's sites are numbered in the order in which the structure lists them.", "The values leave out spin–orbit coupling."], "caution": "The crystal's structure or ground state is in some doubt; see the notes after the results.", "values": {"formation_energy_with_its_atom_put_in_its_element_eV": 0.42, "the_same_with_no_atom_moved_eV": 0.43, "element_as": "fcc Au (space group Fm-3m)", "change_of_net_moment_muB": null}, "structure": {"cell": {"a": 7.794}, "sites": [["Ca", "4a", 0, 0, 0], ["Au", "4c", 0.25, 0.25, 0.25], ["Au", "16e", 0.6247, 0.6247, 0.6247]], "relaxed_in": "r²SCAN", "starting_structure": "a calculated one from the Materials Project"}, "ground_state": {"method": "r²SCAN", "program": "our DFT code", "energy_above_hull_meV_per_atom": 1, "magnetic_order": "none"}, "notes_on_the_results": {"notes": ["Of the sites that DFT relaxed, the cheapest is Au1. The energy with no atom moved is rough, since it adds the gain by relaxing as found on the relaxation's coarser k-points.", "Relaxing moves the nearest atoms: 12 Au by 0.01 Å inwards; 4 Ca by 0.02 Å inwards.", "The final run's finer k-points lowered the vacancy's energy by 0.13 eV, which is included. A learned potential (PET-OMat) gave DFT its first guesses, and found no other low minimum by pushing the atoms around this vacancy. Also relaxed: Au2, 0.02 eV higher (its largest move is Au's 0.17 Å).", "The remaining notes are on the crystal's structure and ground state.", "Only estimates put some other structures of this formula higher, so one may still be lower. They rest partly on a stored DFT result in VASP's r²SCAN+rVV10, shifted by a fit to the scale of our DFT code's r²SCAN, and partly on a structure that a learned potential relaxed, and DFT didn't."]}, "run_times": {"this_property": ["The learned potential PET-OMat, relaxations of a supercell with a vacancy (47 atoms, 2 defect positions): 46 s on 16 vCPUs (AMD EPYC).", "Our DFT code, r²SCAN relaxation in a fixed cell, 3 runs (16 k-points): from 16 s (48 atoms, 3 steps) to 28 s (47 atoms, 4 steps) on 16 vCPUs (AMD EPYC), summing to 63 s.", "Our DFT code, r²SCAN single point, 4 runs: from 8 s (6 atoms, 128 k-points) to 50 s (47 atoms, 16 k-points) on 4 vCPUs (AMD EPYC), summing to 1.9 min.", "Our DFT code, r²SCAN single point, 2 runs (47 atoms, 6×6×6 k-mesh): 44 s to 1.7 min each on 16 vCPUs (AMD EPYC).", "Together these used 76 vCPU-minutes.", "Its runs, timed or not, include those on the perfect crystal, but not any shared ones behind its element's energy."]}}